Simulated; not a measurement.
{"formula": "La3SbS6", "space_group": "Cmc2_1", "property": "Bader charges", "method": {"name": "r²SCAN+rVV10, with Bader's analysis of the density", "program": "our DFT code", "known_error": "In our tests on over 100 crystals, our DFT code's and VASP's mean charges of an element differed by 0.01 e in the median, and by about 0.3 e at most, in perchlorates, where our DFT code's match a calculation with all the electrons."}, "notes": ["Sites are numbered by element in the order of the structure's list, and are given only where an element's atoms differ by 0.05 e or more.", "A Bader charge is not an oxidation state: in a salt it's usually smaller, and in an alloy it also counts how the atoms share the space.", "Our own script averages the atoms' charges, and gives any maximum of the density on a bond between two like atoms of a non-metal or metalloid to those atoms.", "The values leave out spin–orbit coupling.", "The remaining notes are on the crystal's structure and ground state.", "The gap in r²SCAN+rVV10 is typically 20 to 30% too narrow, by our tests."], "values": {"mean_charges_e": {"La": 1.94, "Sb": 1.24, "S": -1.18}, "charges_of_unlike_sites_e": {"S1": -1.17, "S2": -1.18, "S3": -1.09, "S4": -1.27}, "mean_basin_volumes_Å3": {"La": 21.3, "Sb": 24.5, "S": 30.4}}, "structure": {"cell": {"a": 11.065, "b": 13.846, "c": 7.078}, "sites": [["La", "4a", 0, 0.0998, 0], ["La", "8b", 0.186, 0.3979, 0.0814], ["Sb", "4a", 0, 0.326, 0.6091], ["S", "4a", 0, 0.2699, 0.2306], ["S", "4a", 0, 0.4849, 0.8358], ["S", "8b", 0.162, 0.2412, 0.7846], ["S", "8b", 0.1638, 0.024, 0.2892]], "relaxed_in": "r²SCAN+rVV10", "starting_structure": "a calculated one from the Alexandria database"}, "ground_state": {"method": "r²SCAN+rVV10", "program": "our DFT code", "energy_above_hull_meV_per_atom": 49, "magnetic_order": "none"}, "run_times": {"this_property": ["Our DFT code, r²SCAN+rVV10 single point with Bader charges (20 atoms, 90 k-points): 23 s on 16 vCPUs (AMD EPYC)."]}}